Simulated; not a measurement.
{"formula": "Ca2Co", "space_group": "C2/m", "property": "magnetic moments under pressure", "method": {"name": "r²SCAN+rVV10, from cells of slightly less and more volume with the shape and atoms relaxed, at 0 K", "program": "dft", "known_error": "In our tests of r²SCAN on three strongly magnetic metals, the net moment's fall with pressure was within 12% of the measured one in two of them, but three times too small in YFe₂, and in 29 crystals whose d ln m/d ln V was 1 or more, another meta-GGA found no magnetic order in half, and typically differed by a factor of two in the rest."}, "notes": ["Its molecules, chains or layers are only weakly bound to one another, so the modulus, and any slope per GPa, is rough.", "The remaining notes are on the crystal's structure and ground state.", "r²SCAN puts the magnetic metals Cr, Fe and Co too low in energy beside many of their compounds, so one that has been made can seem unstable, most of all where that element is among its competing phases.", "r²SCAN+rVV10 can give a metal moments that are too large, or that the real one lacks, and can choose the wrong order."], "structure": {"cell": {"a": 15.285, "b": 3.987, "c": 6.006, "beta": 101.67}, "sites": [["Ca", "4i", 0.086, 0, 0.2951], ["Ca", "4i", 0.3384, 0, 0.175], ["Co", "4i", 0.2617, 0, 0.5853]], "relaxed_in": "r²SCAN+rVV10", "starting_structure": "a calculated one from the Open Quantum Materials Database"}, "values": {"log_moment_slope_with_log_volume": 0.65, "hydrostatic_bulk_modulus_GPa": 19.9}, "ground_state": {"method": "r²SCAN+rVV10", "program": "dft", "energy_above_hull_meV_per_atom": 129, "magnetic_order": "antiferromagnetic"}, "notes_on_the_results": {"notes": ["With 2% less and more volume (steps of 0.02 in ln V), and the shape and atoms relaxed, in the same magnetic order, the pressure changes by +0.42 and −0.38 GPa, which is a bulk modulus of 19.9 GPa. Each 1% of volume changes a by 0.14%, b by 0.24% and c by 0.55%, and the angles too.", "The integral of the spin density's size, which is 0.87 μB per atom, changes by −1.26% when squeezed and by +1.35% when stretched, so d ln m/d ln V is 0.65."]}, "run_times": {"this_property": ["r²SCAN+rVV10 relaxation in a fixed cell, 9 runs (12 atoms, 300 k-points, spin-polarised): from 57 s (4 steps) to 3.0 min (3 steps) on 16 vCPUs, summing to 17 min."]}}